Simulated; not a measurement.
{"formula": "La3CuAl3Sn2", "space_group": "P-62m", "property": "Mössbauer parameters", "of": {"nucleus": "119Sn"}, "method": {"name": "r²SCAN", "program": "dft", "known_error": "In our tests its isomer shifts missed 27 measured ones by 0.12 mm/s on average, and its splittings were typically a quarter off, and too large for tin(II)."}, "notes": ["The parameters are for atoms at rest. Velocities are for the γ ray of 23.87 keV. The splitting has the sign of eQVzz, for the excited level's tabulated quadrupole moment Q of −132 mb (Stone, IAEA, INDC(NDS)-0833, 2021).", "The isomer shift is against CaSnO₃ or SnO₂, from the density at the nucleus by a straight line that is fitted to the measured shifts of 27 sites. How well it ranks similar crystals hasn't been tested.", "Spin–orbit coupling is left out, which can move the gradients at and beside Sn. In our tests it moved some heavy elements' by next to nothing, and Bi's in Bi₂Se₃ by over half."], "structure": {"cell": {"a": 7.591, "c": 4.5}, "sites": [["La", "3f", 0.3873, 0, 0], ["Cu", "1a", 0, 0, 0], ["Al", "3g", 0.7858, 0, 0.5], ["Sn", "2d", "1/3", "2/3", 0.5]], "relaxed_in": "r²SCAN", "starting_structure": "a guess, made by putting other elements into a known structure and scaling its cell"}, "values": {"sites": {"Sn": {"isomer_shift_mm_per_s": 1.97, "quadrupole_splitting_mm_per_s": 1.66, "Vzz_1e21_V_per_m2": -20.0, "asymmetry": 0, "Vzz_axis": "along c"}}}, "ground_state": {"method": "r²SCAN", "program": "dft", "energy_above_hull_meV_per_atom": 93, "magnetic_order": "none"}, "notes_on_the_results": {"notes": ["By Löwdin's projections, Sn's valence shell holds 1.31 s and 2.91 p electrons, of which the p orbital along the axis of Vzz holds 1.10 electrons, and the two across it 0.90 each on average. These counts move charge from anions to cations, so they compare only between sites with like neighbours, and to about 0.03 electron. In our tests an imbalance of under 0.2 electron followed the gradient poorly. In a few test crystals an s electron was worth about +3.6 mm/s of shift, and a p electron −0.4."]}, "run_times": {"this_property": ["r²SCAN single point with electric field gradients (9 atoms, 2,178 k-points): 24 s on 16 vCPUs (AMD EPYC).", "r²SCAN single point with electric field gradients (9 atoms, 1,134 k-points): 39 s on 4 vCPUs (AMD EPYC).", "r²SCAN single point (9 atoms, 539 k-points): 37 s on 4 vCPUs (AMD EPYC).", "Together these used 11 vCPU-minutes."]}}